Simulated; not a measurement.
{"formula": "LaBiGeO5", "space_group": "Pbca", "property": "electric field gradients and quadrupole couplings", "method": {"name": "r²SCAN", "program": "dft", "known_error": "In our tests on 74 crystals, 83 quadrupole couplings of various elements lay typically 10% from the measured ones, and within 25% four times in five, though small ones can be far off."}, "notes": ["The gradients are for atoms at rest. Vzz is the tensor's principal value of largest size. A coupling is the size of eQVzz/h, for the isotope's tabulated quadrupole moment Q (Stone, IAEA, INDC(NDS)-0833, 2021, and for Bi arXiv:2503.19488). A site's number counts its element's sites in the structure's order. The gradients are calculated with harder PAW data than usual, which can change the gradients at elements other than Bi by about a tenth.", "Spin–orbit coupling is left out, which can move the gradients at and beside Bi. In our tests it moved some heavy elements' by next to nothing, and Bi's in Bi₂Se₃ by over half.", "The remaining notes are on the crystal's structure and ground state.", "With spin–orbit coupling a gap in r²SCAN is usually too narrow, so it needn't be nearer the real one than the gap without."], "caution": "Some of these results are doubtful; see the notes after them.", "structure": {"cell": {"a": 5.542, "b": 15.465, "c": 11.601}, "sites": [["La", "8c", 0.0102, 0.0531, 0.1402], ["Bi", "8c", 0.0526, 0.7406, 0.1539], ["Ge", "8c", 0.0111, 0.1016, 0.5926], ["O", "8c", 0.0636, 0.1986, 0.671], ["O", "8c", 0.1216, 0.5233, 0.8196], ["O", "8c", 0.1726, 0.6307, 0.0256], ["O", "8c", 0.2006, 0.5704, 0.5436], ["O", "8c", 0.2435, 0.1569, 0.2628]], "relaxed_in": "r²SCAN", "starting_structure": "a guess, made by putting other elements into another crystal's structure, and relaxing or resizing it with learned potentials"}, "values": {"sites": {"La": {"Vzz_1e21_V_per_m2": -5.88, "asymmetry": 0.88, "isotope": "139La", "quadrupole_coupling_size_MHz": 29.3, "highest_NQR_line_MHz": 5.76}, "Bi": {"Vzz_1e21_V_per_m2": -53.7, "asymmetry": 0.16, "Vzz_axis": "towards a neighbouring O", "isotope": "209Bi", "quadrupole_coupling_size_MHz": 548, "highest_NQR_line_MHz": 91.1}, "Ge": {"Vzz_1e21_V_per_m2": 3.16, "asymmetry": 0.99, "isotope": "73Ge", "quadrupole_coupling_size_MHz": 15.0, "highest_NQR_line_MHz": 2.28}, "O1": {"Vzz_1e21_V_per_m2": 7.15, "asymmetry": 0.97, "isotope": "17O", "quadrupole_coupling_size_MHz": 4.43, "highest_NQR_line_MHz": 1.18}, "O2": {"Vzz_1e21_V_per_m2": 9.23, "asymmetry": 0.16, "isotope": "17O", "quadrupole_coupling_size_MHz": 5.72, "highest_NQR_line_MHz": 1.71}, "O3": {"Vzz_1e21_V_per_m2": 8.66, "asymmetry": 0.46, "isotope": "17O", "quadrupole_coupling_size_MHz": 5.36, "highest_NQR_line_MHz": 1.55}, "O4": {"Vzz_1e21_V_per_m2": 8.56, "asymmetry": 0.12, "isotope": "17O", "quadrupole_coupling_size_MHz": 5.3, "highest_NQR_line_MHz": 1.59}, "O5": {"Vzz_1e21_V_per_m2": 6.1, "asymmetry": 0.9, "isotope": "17O", "quadrupole_coupling_size_MHz": 3.77, "highest_NQR_line_MHz": 1.01}}}, "ground_state": {"method": "r²SCAN", "program": "dft", "energy_above_hull_meV_per_atom": 0, "magnetic_order": "none"}, "notes_on_the_results": {"notes": ["By Löwdin's projections, Bi's p orbital along the axis of Vzz holds 0.65 electrons, and the two across it 0.50 each on average. These counts move charge from anions to cations, so they compare only between sites with like neighbours, and to about 0.03 electron. In our tests an imbalance of under 0.2 electron followed the gradient poorly.", "Where the asymmetry is near 1, Vzz's sign and axis say little.", "The remaining notes are on the crystal's structure and ground state.", "The ground state's band edges weren't searched for again with spin–orbit coupling, so its gap with that may be too wide.", "Without spin–orbit coupling, a wide gap in r²SCAN of an oxide of Bi is typically within about 10% of the measured edge of absorption."]}, "run_times": {"this_property": ["r²SCAN single point with electric field gradients (64 atoms, 40 k-points, 800 eV cutoff): 87 s on 16 vCPUs (AMD EPYC).", "r²SCAN single point (64 atoms, 40 k-points): 59 s on 16 vCPUs (AMD EPYC).", "Together these used 39 vCPU-minutes."]}}